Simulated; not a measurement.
{"material": "GaN/In₀.₁₈₇₅Al₀.₀₆₂₅Ga₀.₇₅N on ZnO(0001)", "family": "junctions of wurtzite nitrides and oxides", "design": {"substrate": "ZnO", "face": "0001", "first": "GaN", "second": "In0.1875Al0.0625Ga0.75N"}, "junction": "GaN/In₀.₁₈₇₅Al₀.₀₆₂₅Ga₀.₇₅N on ZnO(0001)", "substrate": "ZnO", "face": "0001", "method": "VASP. Each layer is strained to the substrate's lattice and relaxed in r²SCAN+rVV10. Its band edges are HSE06's, plus the shift that spin–orbit coupling gives the valence edge in r²SCAN. A superlattice of the two, relaxed in r²SCAN, lines them up. An alloy's conduction edge is the centre of its lowest unfolded valley.", "check_against_measurements": {"summary": "Against ten measured wurtzite junctions, all with GaN or ZnO as one side, changes in the barrier for holes were worse than predicting none. That comes from ScAlN on GaN, which missed a second-hand value (Jin et al., 2020, as quoted by Lonergan et al., 2026) by 0.79 eV. Our DFT code gives the same barrier within 0.01, and the cause is unchecked. Scandium was left out of these rules after that was seen. The other nine missed by 0.07 on average, where their measured barriers average only 0.11 and none is over 0.25, so they miss the bar too. Of four barriers for electrons, two came out at about half the measured value, and one at over twice it. Larger barriers are unchecked, and the gaps weren't scored.", "properties": {"barrier for electrons": {"bar": "missed, with only four measured junctions against the six needed, which were 0.18 eV off on barriers that average 0.33", "least_change_taken_as_resolved": "0.35 eV"}, "barrier for holes": {"bar": "missed, with an error in a change of 0.25 eV, or 0.09 without one junction with scandium, where predicting no change has 0.17 and the bar is half of that", "least_change_taken_as_resolved": "0.35 eV"}}, "failed": {"barrier for holes, counting one junction with scandium, which was then left out of the family": "an error in a change of 0.25 eV, against a bar of 0.09 and 0.17 for predicting no change"}}, "limits": "The atoms are at rest and the interfaces abrupt. Each layer is taken as coherent and uniform, whether or not it could be grown so. This method's gaps are mostly too small, by up to about 0.3 eV in cubic III–V compounds, 0.5 in cubic II–VI ones and 0.9 in ZnO, so it can close a narrow gap that is really open. On this polar face the layers' polarisation gives them fields. The barriers are the steps at the interfaces, without those. An alloy's small cell can split its top valence bands without any strain, which lifts its valence edge. The small cell also mixes the valleys, so the conduction edge can lie 0.3 eV above the cell's lowest level, and is then uncertain by about 0.1. The line-up is the mean over two cuts of the alloy's cell, of which the first is shown.", "definition": "A barrier is the step in energy that a carrier meets in passing from the first layer into the second, as the mean of the superlattice's two interfaces. For electrons it is the second layer's conduction edge less the first's, and for holes the first layer's valence edge less the second's.", "barriers_eV": {"HSE06": {"electrons": -0.35, "holes": -0.07}, "HSE06 with spin–orbit coupling": {"electrons": -0.35, "holes": -0.068}}, "alignment_as_calculated": "of type I, with both carriers in the second layer, though its smaller barrier is near enough to zero for the method's error to change the type", "fields_along_0001_in_the_superlattices_layers_MV_per_cm": [1.0, -1.3], "first_layer": {"material": "GaN", "cell": "four atoms", "unstrained_a_by_Vegards_law_A": 3.182, "mean_strain_in_plane_percent": 1.45, "strain_along_growth_axis_percent": -0.68, "mean_tensile_stress_in_plane_GPa": 6.2, "mean_bond_lengths_A": {"Ga–N": 1.961}, "band_gap_eV": {"HSE06": 3.035, "HSE06 with spin–orbit coupling": 3.036}, "HSE06_valleys_above_conduction_edge_eV": {"Γ": [0.0], "U": [2.31, 2.31, 2.31], "M": [3.06, 3.06, 3.06], "K": [3.4]}, "r2SCAN_splitting_of_top_two_valence_bands_eV": 0.08, "structure_before_relaxing": {"cell_A": [[3.228, 0.0, 0.0], [-1.614, 2.796, 0.0], [0.0, 0.0, 5.137]], "symbols": ["Ga", "N", "Ga", "N"], "positions_A": [[0.0, 1.864, 1.284], [0.0, 1.864, 3.21], [1.614, 0.932, 3.852], [1.614, 0.932, 0.642]]}, "structure_after_relaxing": {"cell_A": [[3.228, 0.0, 0.0], [-1.614, 2.796, 0.0], [0.0, 0.0, 5.146]], "symbols": ["Ga", "N", "Ga", "N"], "positions_A": [[0.0, 1.864, 1.273], [0.0, 1.864, 3.229], [1.614, 0.932, 3.846], [1.614, 0.932, 0.657]]}}, "second_layer": {"material": "In0.1875Al0.0625Ga0.75N", "cell": "one special quasirandom structure of 32 atoms", "unstrained_a_by_Vegards_law_A": 3.245, "mean_strain_in_plane_percent": -0.52, "strain_along_growth_axis_percent": 0.31, "mean_tensile_stress_in_plane_GPa": -2.2, "mean_bond_lengths_A": {"Al–N": 1.905, "Ga–N": 1.957, "In–N": 2.102}, "band_gap_eV": {"HSE06": 2.615, "HSE06 with spin–orbit coupling": 2.619}, "HSE06_valleys_above_conduction_edge_eV": {"Γ": [0.0], "U": [2.42, 2.43, 2.44], "K": [3.44], "M": [3.45, 3.45, 3.51]}, "r2SCAN_splitting_of_top_two_valence_bands_by_strain_and_the_cells_low_symmetry_eV": 0.025, "structure_before_relaxing": {"cell_A": [[6.456, 0.0, 0.0], [-3.228, 5.591, 0.0], [0.0, 0.0, 10.569]], "symbols": ["In", "N", "Ga", "N", "Ga", "N", "Ga", "N", "Al", "N", "Ga", "N", "Ga", "N", "Ga", "N", "Ga", "N", "Ga", "N", "Ga", "N", "In", "N", "Ga", "N", "Ga", "N", "In", "N", "Ga", "N"], "positions_A": [[0.0, 1.864, 1.321], [0.0, 1.864, 3.303], [1.614, 0.932, 3.963], [1.614, 0.932, 0.661], [0.0, 1.864, 6.606], [0.0, 1.864, 8.588], [1.614, 0.932, 9.248], [1.614, 0.932, 5.945], [-1.614, 4.659, 1.321], [-1.614, 4.659, 3.303], [0.0, 3.727, 3.963], [0.0, 3.727, 0.661], [-1.614, 4.659, 6.606], [-1.614, 4.659, 8.588], [0.0, 3.727, 9.248], [0.0, 3.727, 5.945], [3.228, 1.864, 1.321], [3.228, 1.864, 3.303], [4.842, 0.932, 3.963], [4.842, 0.932, 0.661], [3.228, 1.864, 6.606], [3.228, 1.864, 8.588], [4.842, 0.932, 9.248], [4.842, 0.932, 5.945], [1.614, 4.659, 1.321], [1.614, 4.659, 3.303], [3.228, 3.727, 3.963], [3.228, 3.727, 0.661], [1.614, 4.659, 6.606], [1.614, 4.659, 8.588], [3.228, 3.727, 9.248], [3.228, 3.727, 5.945]]}, "structure_after_relaxing": {"cell_A": [[6.456, 0.0, 0.0], [-3.228, 5.591, 0.0], [0.0, 0.0, 10.568]], "symbols": ["In", "N", "Ga", "N", "Ga", "N", "Ga", "N", "Al", "N", "Ga", "N", "Ga", "N", "Ga", "N", "Ga", "N", "Ga", "N", "Ga", "N", "In", "N", "Ga", "N", "Ga", "N", "In", "N", "Ga", "N"], "positions_A": [[0.043, 1.866, 1.365], [0.009, 1.857, 3.476], [1.623, 0.906, 3.997], [1.716, 0.833, 0.595], [0.004, 1.881, 6.557], [0.098, 1.93, 8.53], [1.63, 0.934, 9.196], [1.619, 0.915, 5.956], [-1.601, 4.668, 1.294], [-1.613, 4.673, 3.214], [-0.034, 3.739, 3.961], [-0.04, 3.846, 0.644], [-1.621, 4.646, 6.6], [-1.623, 4.651, 8.576], [-0.007, 3.737, 9.255], [-0.109, 3.692, 5.892], [3.206, 1.852, 1.355], [3.203, 1.856, 3.314], [4.821, 0.938, 3.968], [4.75, 0.879, 0.799], [3.219, 1.887, 6.56], [3.132, 1.943, 8.51], [4.829, 0.96, 9.262], [4.832, 1.037, 5.921], [1.602, 4.641, 1.353], [1.605, 4.648, 3.336], [3.253, 3.725, 3.908], [3.269, 3.737, 0.714], [1.627, 4.635, 6.586], [1.627, 4.547, 8.693], [3.237, 3.717, 9.292], [3.34, 3.68, 5.846]]}}, "superlattice_before_relaxing": {"cell_A": [[6.456, 0.0, 0.0], [-3.228, 5.591, 0.0], [0.0, 0.0, 31.289]], "symbols": ["Ga", "N", "Ga", "N", "Ga", "N", "Ga", "N", "Ga", "N", "Ga", "N", "Ga", "N", "Ga", "N", "Ga", "N", "Ga", "N", "Ga", "N", "Ga", "N", "Ga", "N", "Ga", "N", "Ga", "N", "Ga", "N", "Ga", "N", "Ga", "N", "Ga", "N", "Ga", "N", "Ga", "N", "Ga", "N", "Ga", "N", "Ga", "N", "In", "N", "Ga", "N", "Ga", "N", "Ga", "N", "Al", "N", "Ga", "N", "Ga", "N", "Ga", "N", "Ga", "N", "Ga", "N", "Ga", "N", "In", "N", "Ga", "N", "Ga", "N", "In", "N", "Ga", "N", "In", "N", "Ga", "N", "Al", "N", "Ga", "N", "Ga", "N", "Ga", "N", "Ga", "N", "Ga", "N"], "positions_A": [[-0.0, 1.864, 1.273], [0.0, 1.864, 3.229], [1.614, 0.932, 3.846], [1.614, 0.932, 0.657], [-0.0, 1.864, 6.419], [0.0, 1.864, 8.375], [1.614, 0.932, 8.992], [1.614, 0.932, 5.802], [-0.0, 1.864, 11.564], [0.0, 1.864, 13.521], [1.614, 0.932, 14.137], [1.614, 0.932, 10.948], [-1.614, 4.659, 1.273], [-1.614, 4.659, 3.229], [-0.0, 3.727, 3.846], [-0.0, 3.727, 0.657], [-1.614, 4.659, 6.419], [-1.614, 4.659, 8.375], [-0.0, 3.727, 8.992], [-0.0, 3.727, 5.802], [-1.614, 4.659, 11.564], [-1.614, 4.659, 13.521], [-0.0, 3.727, 14.137], [-0.0, 3.727, 10.948], [3.228, 1.864, 1.273], [3.228, 1.864, 3.229], [4.842, 0.932, 3.846], [4.842, 0.932, 0.657], [3.228, 1.864, 6.419], [3.228, 1.864, 8.375], [4.842, 0.932, 8.992], [4.842, 0.932, 5.802], [3.228, 1.864, 11.564], [3.228, 1.864, 13.521], [4.842, 0.932, 14.137], [4.842, 0.932, 10.948], [1.614, 4.659, 1.273], [1.614, 4.659, 3.229], [3.228, 3.727, 3.846], [3.228, 3.727, 0.657], [1.614, 4.659, 6.419], [1.614, 4.659, 8.375], [3.228, 3.727, 8.992], [3.228, 3.727, 5.802], [1.614, 4.659, 11.564], [1.614, 4.659, 13.521], [3.228, 3.727, 14.137], [3.228, 3.727, 10.948], [0.043, 1.866, 16.802], [0.009, 1.857, 18.913], [1.623, 0.906, 19.434], [1.716, 0.833, 16.032], [0.004, 1.881, 21.994], [0.098, 1.93, 23.967], [1.63, 0.934, 24.633], [1.619, 0.915, 21.393], [-1.601, 4.668, 16.731], [-1.613, 4.673, 18.65], [-0.034, 3.739, 19.397], [-0.04, 3.846, 16.081], [-1.621, 4.646, 22.037], [-1.623, 4.651, 24.013], [-0.007, 3.737, 24.692], [-0.109, 3.692, 21.329], [3.206, 1.852, 16.792], [3.203, 1.856, 18.751], [4.821, 0.938, 19.405], [4.75, 0.879, 16.236], [3.219, 1.887, 21.997], [3.132, 1.943, 23.947], [4.829, 0.96, 24.699], [4.832, 1.037, 21.358], [1.602, 4.641, 16.79], [1.605, 4.648, 18.772], [3.253, 3.725, 19.345], [3.269, 3.737, 16.15], [1.627, 4.635, 22.023], [1.627, 4.547, 24.13], [3.237, 3.717, 24.729], [3.34, 3.68, 21.283], [0.043, 1.866, 27.37], [0.009, 1.857, 29.481], [1.623, 0.906, 30.002], [1.716, 0.833, 26.6], [-1.601, 4.668, 27.299], [-1.613, 4.673, 29.219], [-0.034, 3.739, 29.966], [-0.04, 3.846, 26.649], [3.206, 1.852, 27.36], [3.203, 1.856, 29.319], [4.821, 0.938, 29.974], [4.75, 0.879, 26.804], [1.602, 4.641, 27.358], [1.605, 4.648, 29.341], [3.253, 3.725, 29.913], [3.269, 3.737, 26.719]]}, "superlattice_after_relaxing": {"cell_A": [[6.456, 0.0, 0.0], [-3.228, 5.591, 0.0], [0.0, 0.0, 31.289]], "symbols": ["Ga", "N", "Ga", "N", "Ga", "N", "Ga", "N", "Ga", "N", "Ga", "N", "Ga", "N", "Ga", "N", "Ga", "N", "Ga", "N", "Ga", "N", "Ga", "N", "Ga", "N", "Ga", "N", "Ga", "N", "Ga", "N", "Ga", "N", "Ga", "N", "Ga", "N", "Ga", "N", "Ga", "N", "Ga", "N", "Ga", "N", "Ga", "N", "In", "N", "Ga", "N", "Ga", "N", "Ga", "N", "Al", "N", "Ga", "N", "Ga", "N", "Ga", "N", "Ga", "N", "Ga", "N", "Ga", "N", "In", "N", "Ga", "N", "Ga", "N", "In", "N", "Ga", "N", "In", "N", "Ga", "N", "Al", "N", "Ga", "N", "Ga", "N", "Ga", "N", "Ga", "N", "Ga", "N"], "positions_A": [[-0.011, 1.861, 1.244], [-0.008, 1.861, 3.209], [1.605, 0.932, 3.839], [1.615, 0.919, 0.655], [-0.005, 1.861, 6.42], [-0.003, 1.861, 8.377], [1.61, 0.93, 9.001], [1.608, 0.93, 5.798], [0.001, 1.863, 11.595], [0.004, 1.864, 13.566], [1.635, 0.917, 14.149], [1.611, 0.931, 10.96], [-1.625, 4.655, 1.279], [-1.624, 4.655, 3.23], [-0.006, 3.722, 3.84], [-0.013, 3.739, 0.649], [-1.618, 4.658, 6.419], [-1.615, 4.658, 8.377], [-0.003, 3.723, 9.001], [-0.005, 3.724, 5.798], [-1.618, 4.654, 11.57], [-1.619, 4.652, 13.52], [0.001, 3.749, 14.156], [0.0, 3.722, 10.959], [3.221, 1.865, 1.264], [3.221, 1.865, 3.221], [4.836, 0.93, 3.838], [4.823, 0.923, 0.644], [3.223, 1.859, 6.42], [3.225, 1.859, 8.378], [4.841, 0.93, 9.003], [4.837, 0.93, 5.796], [3.227, 1.867, 11.573], [3.229, 1.873, 13.528], [4.826, 0.919, 14.144], [4.844, 0.931, 10.963], [1.609, 4.656, 1.264], [1.609, 4.655, 3.221], [3.22, 3.724, 3.85], [3.225, 3.729, 0.62], [1.607, 4.658, 6.421], [1.609, 4.658, 8.378], [3.225, 3.725, 8.992], [3.222, 3.725, 5.805], [1.618, 4.653, 11.573], [1.624, 4.65, 13.528], [3.233, 3.728, 14.18], [3.227, 3.725, 10.945], [0.01, 1.861, 16.769], [0.014, 1.859, 18.89], [1.636, 0.913, 19.408], [1.714, 0.834, 16.092], [0.017, 1.883, 21.99], [0.106, 1.932, 23.969], [1.634, 0.935, 24.642], [1.628, 0.919, 21.377], [-1.597, 4.668, 16.748], [-1.603, 4.67, 18.659], [-0.02, 3.741, 19.385], [-0.029, 3.857, 16.104], [-1.613, 4.649, 22.025], [-1.618, 4.655, 24.01], [-0.004, 3.739, 24.693], [-0.097, 3.693, 21.322], [3.229, 1.849, 16.758], [3.23, 1.855, 18.728], [4.836, 0.946, 19.413], [4.748, 0.872, 16.081], [3.225, 1.889, 21.995], [3.134, 1.943, 23.95], [4.836, 0.964, 24.697], [4.842, 1.04, 21.365], [1.608, 4.663, 16.774], [1.617, 4.665, 18.761], [3.261, 3.725, 19.334], [3.267, 3.748, 16.161], [1.635, 4.635, 22.024], [1.631, 4.55, 24.135], [3.245, 3.719, 24.727], [3.345, 3.68, 21.278], [0.037, 1.872, 27.382], [-0.004, 1.862, 29.499], [1.619, 0.91, 29.995], [1.714, 0.835, 26.619], [-1.603, 4.667, 27.314], [-1.618, 4.663, 29.246], [-0.017, 3.748, 29.986], [-0.044, 3.848, 26.654], [3.209, 1.858, 27.367], [3.205, 1.863, 29.334], [4.815, 0.917, 29.975], [4.75, 0.883, 26.805], [1.603, 4.642, 27.346], [1.602, 4.644, 29.322], [3.228, 3.732, 29.941], [3.273, 3.738, 26.72]]}, "run_times": ["r²SCAN+rVV10 relaxation of a strained layer in VASP, 2 runs (4 to 32 atoms): 114 to 1,989 s each on 16 vCPUs (AMD EPYC).", "r²SCAN and HSE06 levels of a strained layer in VASP, 2 runs (4 to 32 atoms): 253 to 5,130 s each on 16 vCPUs (AMD EPYC).", "r²SCAN levels of a strained layer, without and with spin–orbit coupling, in VASP, 2 runs (4 to 32 atoms): 70 to 1,902 s each on 16 vCPUs (AMD EPYC).", "r²SCAN relaxation of the superlattice in VASP, 3 runs (96 atoms): 3,011 to 4,808 s each on 60 vCPUs (AMD EPYC)."]}